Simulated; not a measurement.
{"formula": "LiSrTlSn", "space_group": "R3m", "property": "band gap", "method": {"name": "HSE06, without phonons or spin–orbit coupling, but for the values that name the coupling", "program": "dft", "known_error": "In our tests HSE06 closed several narrow gaps, of up to 0.3 eV, and an optical one of 0.75 eV. A zero can also be false where the real crystal has a lower symmetry."}, "structure": {"cell": {"a": 4.807, "c": 17.122}, "sites": [["Li", "3a", 0, 0, 0], ["Sr", "3a", 0, 0, 0.4866], ["Tl", "3a", 0, 0, 0.2716], ["Sn", "3a", 0, 0, 0.6978]], "relaxed_in": "r²SCAN", "starting_structure": "a calculated one from the Alexandria database"}, "values": {"band_gap_eV": 0.0, "band_gap_with_spin_orbit_eV": 0.0}, "ground_state": {"method": "r²SCAN", "program": "dft", "energy_above_hull_meV_per_atom": 0, "band_gap_eV": 0.0, "band_gap_with_spin_orbit_eV": 0.0, "magnetic_order": "none"}, "notes_on_the_results": {"notes": ["The valence and conduction bands overlap, by at least 0.55 eV.", "When HSE06 is made self-consistent with spin–orbit coupling, any gap is still under 0.05 eV."]}, "run_times": {"this_property": ["HSE06 single point with band energies (4 atoms, 196 k-points, bands at 5 k-points): 19 s on 16 vCPUs (Intel Xeon).", "HSE06+SOC single point with band energies (4 atoms, 196 k-points, bands at 3 k-points): 3.5 min on 16 vCPUs (Intel Xeon).", "Together these used 61 vCPU-minutes."]}}